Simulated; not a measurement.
{"series": "Ni through openings in monolayer 1T-HfSe₂", "what_changes": "the opening", "about": "These values are gathered from the members' own records, and the series may have further members that aren't given here. A pair of members is compared in the methods that have both. The methods disagree on it if two put it in opposite orders, each by more than any stated margin, and it's otherwise too close to tell if one is within that margin. Signs are counted likewise. A percentage is null where the mean size is within the margin. Agreement between methods doesn't show that they're right.", "quantities": [{"quantity": "the barrier for one neutral atom to pass through, from where it lands on the upper face (0 where it falls into the opening; a low one can hide a deep trap, as it leaves out the energy to get away), in eV", "methods_and_checks": ["Plane-wave PAW DFT in our DFT code, on a neutral, free-standing sheet. r²SCAN+rVV10 (in TaS₂ and NbS₂, rev-vdW-DF2) relaxed the minima and paths, which the learned potential PET-MAD-S 1.6 proposed, and the other functionals are single points at its structures. The barriers are unchecked, as we found no measured one for a metal's passage through a known opening. Against related measurements, mostly on supported sheets or bulk crystals, r²SCAN+rVV10 missed two of our marks. Taking a top under the free atom's energy plus 0.3 eV as passable, it gave 4 of 5 reported outcomes (3 of them inferred with DFT's help), but not the only one that was blocked, Au at bilayer silica. For K on graphene it gave a binding 46% (0.46 eV) stronger, and a height just over 7% lower, than those on graphite, against marks of 25% and 7%. It met our marks on 6 bond lengths in graphene's holes (1.2% off on average; 4 are EXAFS fits of N-doped carbon powders) and on adatoms' sites and magnetism (5 of 6 right, but not Co's site). The search can miss a lower path or minimum. A second one, with other random starts and twice the effort, moved 5 of 58 random cases' barriers by over 0.1 eV: one down by 0.4 eV (53%), and four up by 8 to 14%. Another learned potential led DFT to a barrier over 0.1 eV lower in 2 of 27 (by 4 to 5%), and to such a deeper minimum in 1 of 28 (by 7% of its binding). Cells about twice as large moved 10 barriers by 0.05 eV on average (1.5% of their mean, but 45% of the smallest), and their binding energies by up to 7%, though the cases that depend most on the k-mesh weren't among them. In 4 cases VASP, on the same structures, differed by up to 0.02 eV in the barrier (at most 8%) and up to 0.13 eV in the binding energy (29% of that one)."], "members": [{"member": "no defect", "note": "The finer k-mesh moved r²SCAN+rVV10's barrier from 1.53 to 1.80 eV, so it probably depends on the cell's size too.", "r²SCAN+rVV10": 1.8, "HSE06+rVV10": 1.94, "rev-vdW-DF2": 1.54, "RPBE": 1.68}, {"member": "one Se vacancy in the upper face", "r²SCAN+rVV10": 1.28, "HSE06+rVV10": 0.97, "rev-vdW-DF2": 1.2, "RPBE": 1.33}, {"member": "two Se vacancies, one in each face and as close as they can be", "r²SCAN+rVV10": 1.19, "HSE06+rVV10": 1.2, "rev-vdW-DF2": 0.94, "RPBE": 1.08}], "agreement": {"margin": 0.1, "all methods": {"on_each_member's_sign": {"agree": 3, "disagree": 0}, "on_each_pair's_order": {"agree": 2, "disagree": 1}}, "HSE06+rVV10 against r²SCAN+rVV10": {"on_each_member's_sign": {"agree": 3, "disagree": 0}, "on_each_pair's_order": {"agree": 2, "disagree": 0, "too_close_to_tell": 1}, "mean_difference": -0.0533, "mean_absolute_difference_as_percent_of_the_mean_size": 10.8, "mean_absolute_difference_in_changes_between_members_as_percent_of_their_mean_size": 73.8}, "rev-vdW-DF2 against r²SCAN+rVV10": {"on_each_member's_sign": {"agree": 3, "disagree": 0}, "on_each_pair's_order": {"agree": 2, "disagree": 0, "too_close_to_tell": 1}, "mean_difference": -0.197, "mean_absolute_difference_as_percent_of_the_mean_size": 13.8, "mean_absolute_difference_in_changes_between_members_as_percent_of_their_mean_size": 29.5}, "RPBE against r²SCAN+rVV10": {"on_each_member's_sign": {"agree": 3, "disagree": 0}, "on_each_pair's_order": {"agree": 2, "disagree": 0, "too_close_to_tell": 1}, "mean_difference": -0.06, "mean_absolute_difference_as_percent_of_the_mean_size": 6.6, "mean_absolute_difference_in_changes_between_members_as_percent_of_their_mean_size": 27.9}}}, {"quantity": "the atom's binding energy in the deepest minimum that was found at the opening with the sheet's atoms in their places, from the free atom (positive where it binds), in eV", "methods_and_checks": ["Plane-wave PAW DFT in our DFT code, on a neutral, free-standing sheet. r²SCAN+rVV10 (in TaS₂ and NbS₂, rev-vdW-DF2) relaxed the minima and paths, which the learned potential PET-MAD-S 1.6 proposed, and the other functionals are single points at its structures. The barriers are unchecked, as we found no measured one for a metal's passage through a known opening. Against related measurements, mostly on supported sheets or bulk crystals, r²SCAN+rVV10 missed two of our marks. Taking a top under the free atom's energy plus 0.3 eV as passable, it gave 4 of 5 reported outcomes (3 of them inferred with DFT's help), but not the only one that was blocked, Au at bilayer silica. For K on graphene it gave a binding 46% (0.46 eV) stronger, and a height just over 7% lower, than those on graphite, against marks of 25% and 7%. It met our marks on 6 bond lengths in graphene's holes (1.2% off on average; 4 are EXAFS fits of N-doped carbon powders) and on adatoms' sites and magnetism (5 of 6 right, but not Co's site). The search can miss a lower path or minimum. A second one, with other random starts and twice the effort, moved 5 of 58 random cases' barriers by over 0.1 eV: one down by 0.4 eV (53%), and four up by 8 to 14%. Another learned potential led DFT to a barrier over 0.1 eV lower in 2 of 27 (by 4 to 5%), and to such a deeper minimum in 1 of 28 (by 7% of its binding). Cells about twice as large moved 10 barriers by 0.05 eV on average (1.5% of their mean, but 45% of the smallest), and their binding energies by up to 7%, though the cases that depend most on the k-mesh weren't among them. In 4 cases VASP, on the same structures, differed by up to 0.02 eV in the barrier (at most 8%) and up to 0.13 eV in the binding energy (29% of that one)."], "members": [{"member": "no defect", "note": "The finer k-mesh moved r²SCAN+rVV10's barrier from 1.53 to 1.80 eV, so it probably depends on the cell's size too.", "r²SCAN+rVV10": 4.0, "HSE06+rVV10": 3.18, "rev-vdW-DF2": 4.26, "RPBE": 3.49}, {"member": "one Se vacancy in the upper face", "r²SCAN+rVV10": 4.63, "HSE06+rVV10": 3.69, "rev-vdW-DF2": 4.71, "RPBE": 3.95}, {"member": "two Se vacancies, one in each face and as close as they can be", "r²SCAN+rVV10": 5.38, "HSE06+rVV10": 4.39, "rev-vdW-DF2": 5.39, "RPBE": 4.61}], "agreement": {"margin": 0.1, "all methods": {"on_each_member's_sign": {"agree": 3, "disagree": 0}, "on_each_pair's_order": {"agree": 3, "disagree": 0}}, "HSE06+rVV10 against r²SCAN+rVV10": {"on_each_member's_sign": {"agree": 3, "disagree": 0}, "on_each_pair's_order": {"agree": 3, "disagree": 0}, "mean_difference": -0.917, "mean_absolute_difference_as_percent_of_the_mean_size": 19.6, "mean_absolute_difference_in_changes_between_members_as_percent_of_their_mean_size": 12.3}, "rev-vdW-DF2 against r²SCAN+rVV10": {"on_each_member's_sign": {"agree": 3, "disagree": 0}, "on_each_pair's_order": {"agree": 3, "disagree": 0}, "mean_difference": 0.117, "mean_absolute_difference_as_percent_of_the_mean_size": 2.5, "mean_absolute_difference_in_changes_between_members_as_percent_of_their_mean_size": 18.1}, "RPBE against r²SCAN+rVV10": {"on_each_member's_sign": {"agree": 3, "disagree": 0}, "on_each_pair's_order": {"agree": 3, "disagree": 0}, "mean_difference": -0.653, "mean_absolute_difference_as_percent_of_the_mean_size": 14.0, "mean_absolute_difference_in_changes_between_members_as_percent_of_their_mean_size": 18.8}}}]}